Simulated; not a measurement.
{"formula": "Cu2O3", "space_group": "Fdd2", "property": "point defect", "of": {"defect": "V on Cu's site"}, "method": {"name": "HSE06 supercell at one k-point, with the atoms held where r²SCAN left them after a search in PBEsol, and corrected for its size", "program": "VASP 6.6.1, with our DFT code for the band gap and the permittivities, and pydefect 0.10.1 for the correction", "known_error": "Twelve levels of V to Ni in five semiconductors, none an oxide or halide, lay 0.2 eV too near the valence band on average and up to 0.75."}, "notes": ["Charges from +2 to 0 were calculated, in a supercell of 80 atoms whose images lie 9.6 Å apart. There, at one mean-value k-point, away from Γ, VASP relaxed 16 defect structures with PBEsol, and then, with r²SCAN, the best at each charge that the defect held. A relaxation stops, often at its first step in the second functional, once it is predicted to gain under 4 meV more in the first or 8 meV in the second, and that gain is counted. One that runs out of steps may have up to 50 meV left. The size correction (after Kumagai and Oba) uses a static permittivity of 11.3 to 17.8 by axis, from our DFT code's perturbation theory with r²SCAN. That functional gives this crystal a direct gap of only 0.42 eV, so the permittivity is a rough one, from a coarse k-mesh that avoids the points of high symmetry.", "Only the nearest neighbours are listed, so longer bonds may be left out."], "caution": "Some of these results are doubtful; see the notes after them.", "structure": {"cell": {"a": 9.577, "b": 11.875, "c": 3.446}, "sites": [["Cu", "16b", 0.1165, 0.2031, 0], ["O", "8a", 0, 0, 0.0763], ["O", "16b", 0.018, 0.3318, 0.1223]], "relaxed_in": "r²SCAN", "starting_structure": "a calculated one from the Alexandria database"}, "values": {"host_band_gap_eV": 1.54, "stable_charges": [2, 1, 0], "further_charges_may_be_stable": true, "transition_levels": [{"charges": "+2/+1", "above_valence_band_eV": null, "below_conduction_band_eV": null}, {"charges": "+1/0", "above_valence_band_eV": null, "below_conduction_band_eV": null}]}, "ground_state": {"method": "r²SCAN", "program": "our DFT code", "energy_above_hull_meV_per_atom": 73, "magnetic_order": "none"}, "notes_on_the_results": {"notes": ["VASP then ran HSE06 on three of the defect's structures and on the perfect cell, with the atoms held. Those are the states that were stable in r²SCAN or might become so, with any other spin that lay lowest in PBEsol but that neither of the two could hold, and the hybrid hasn't tested any other charge. The valence-band top is the perfect cell's highest level, moved by r²SCAN's step from its k-point to the true top, and the gap of 1.5 eV is HSE06's by our DFT code.", "A carrier that is widely spread in r²SCAN isn't shown to be localised in the hybrid. In so small a cell its exchange with itself and the size correction then make its level too deep, so that isn't settled.", "As the Fermi level rises through the gap, the defect's charge goes from +2 to +1, then 0. (+2/+1) isn't settled, and came out 0.68 eV above the valence-band top and 0.87 eV below the conduction-band bottom. (+1/0) isn't settled: at a charge of 0, a further electron may well be held like the one before it, but this method can't show by how much. It isn't known whether the defect can turn negative.", "Counting from the valence-band top, the study from r²SCAN's energies, in the same gap, has (+2/+1) at 1.21 eV; (+1/0) not settled.", "At a charge of +2, it has 6 O at 1.74 to 2.03 Å, where Cu had 4 O at 1.79 to 1.88 Å, and lies 0.5 Å off the site. At a charge of +1, with one unpaired electron and 35% of the atoms' spin on one Cu, it has 6 O at 1.73 to 2.04 Å, where Cu had 4 O at 1.79 to 1.88 Å, and lies 0.5 Å off the site.", "At a charge of +1, HSE06 leaves a force of 2.3 eV/Å, net of any in the perfect cell, on an atom, so that state might gain up to some tenths of an eV by relaxing.", "Where V has a partly filled d or f shell, its levels are less sure, since its structures and spins come from semilocal functionals, and a hybrid too can misplace such a shell. Not every starting structure settled in the search for a distortion that traps an electron at a charge of +2, so a lower state at a charge of +1 may have been missed.", "These further numbers aren't settled. By HSE06's own states, at +2, +1 and 0, (+1/0) lies 0.03 eV inside the conduction band. The energy of so spread an electron depends on the cell. At its one k-point, the perfect crystal's lowest empty level lies 0.07 eV above the conduction-band bottom, and the electron gains up to 0.17 eV by exchange with itself.", "The remaining notes are on the crystal's structure and ground state.", "In r²SCAN, a gap as narrow as this crystal's is often half the real one, or less."]}, "run_times": {"this_property": ["Our DFT code, r²SCAN single point (10 atoms, 160 k-points): 12 s on 4 vCPUs (Intel Xeon).", "Our DFT code, HSE06 single point with band energies (10 atoms, 192 k-points, bands at 3 k-points): 3.2 min on 16 vCPUs (Intel Xeon).", "Our DFT code, r²SCAN single point with band energies (10 atoms, 192 k-points, bands at 4 k-points): 13 s on 4 vCPUs (Intel Xeon).", "Our DFT code, r²SCAN DFPT permittivity and Born charges with their ground state (10 atoms, 81 k-points): 12 min on 4 vCPUs (Intel Xeon).", "Our DFT code, r²SCAN DFPT Γ-point phonons with their ground state (10 atoms, 81 k-points): 15 min on 16 vCPUs (AMD EPYC).", "pydefect, finite-size charge corrections, 13 runs: 1 to 3 s each on 4 vCPUs, summing to 28 s.", "Its runs, timed or not, include those on the perfect crystal, and the semilocal search for the defect's structures."]}}